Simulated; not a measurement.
{"formula": "CuTi3Sn2(PO4)6", "space_group": "P1", "property": "effective masses", "method": {"name": "r²SCAN+U without spin–orbit coupling or phonons, as the bare bands' conductivity masses, averaged over each edge's carriers at 300 K", "program": "The DFT code and BoltzTraP2 26.3.1"}, "notes": ["A carrier's mass is the harmonic mean over directions.", "The distance to the next band is the least at one k-point, among the states within 0.1 eV of the edge.", "A density-of-states mass is that of one band with both spins which would hold as many carriers.", "The moments are held in their order, which a real crystal may have lost at 300 K. Another order, even of nearly the same energy, can halve or double a heavy mass.", "Values are capped at 50 mₑ. A heavier mass is only rough, and the interpolation's noise can make it far too light.", "These masses can depend strongly on the U, and with the same U two codes differed by a quarter in one of our tests. Real carriers in such a crystal may hop as small polarons, which are left out.", "Coordinates of k are in the reciprocal axes of the conventional cell.", "The remaining notes are on the crystal's structure and ground state.", "r²SCAN binds monovalent Cu in oxides too weakly against divalent Cu and the metal, by about 0.1 eV for each Cu atom in our test against measurement. So it makes Cu₂O unstable against CuO and Cu, though the real one is stable.", "r²SCAN+U can choose the wrong magnetic order, or give one to a crystal that really has none."], "caution": "Some of these results are doubtful; see the notes after them.", "values": {"electron_mass_mₑ": 16, "electron_masses_by_direction_mₑ": {"at 5° from [1−11]": 7.5, "at 11° from [11−1]": 30, "at 11° from [1−1−1]": "over 50"}, "electron_density_of_states_mass_mₑ": 6.6, "effective_density_of_conduction_states_at_300_K_per_cm3": 4.2e+20, "conduction_bottom_at": "Γ", "distance_to_the_next_conduction_band_of_its_spin_eV": 0.94, "distance_to_the_conduction_bottom_of_the_other_spin_eV": 1.01, "hole_mass_mₑ": 40, "hole_masses_by_direction_mₑ": {"at 7° from b": 22, "at 7° from [10−1]": 36, "at 8° from [1−11]": "over 50"}, "hole_density_of_states_mass_mₑ": 12, "effective_density_of_valence_states_at_300_K_per_cm3": 1e+21, "valence_top_at": "zone-boundary point k = (0.5, 0.5, 0.5)", "distance_to_the_next_valence_band_of_its_spin_eV": 0.72, "distance_to_the_valence_top_of_the_other_spin_eV": 0.55}, "structure": {"cell": {"a": 8.279, "b": 8.363, "c": 9.074, "alpha": 62.8, "beta": 63.97, "gamma": 60.42}, "sites": [["Cu", "1a", 0, 0, 0], ["Ti", "1a", 0.3263, 0.3005, 0.0733], ["Ti", "1a", 0.5347, 0.5082, 0.4543], ["Ti", "1a", 0.838, 0.8077, 0.5479], ["Sn", "1a", 0.1471, 0.1254, 0.5993], ["Sn", "1a", 0.7112, 0.6622, 0.9657], ["P", "1a", 0.1463, 0.4091, 0.763], ["P", "1a", 0.2154, 0.9039, 0.261], ["P", "1a", 0.4396, 0.6836, 0.7609], ["P", "1a", 0.6423, 0.2023, 0.2604], ["P", "1a", 0.7087, 0.1139, 0.7731], ["P", "1a", 0.9313, 0.6136, 0.2564], ["O", "1a", 0.0504, 0.8819, 0.4339], ["O", "1a", 0.1357, 0.4648, 0.2123], ["O", "1a", 0.1579, 0.413, 0.9239], ["O", "1a", 0.1597, 0.2101, 0.7843], ["O", "1a", 0.1872, 0.8715, 0.1242], ["O", "1a", 0.2164, 0.1052, 0.2095], ["O", "1a", 0.2403, 0.8472, 0.78], ["O", "1a", 0.2942, 0.4721, 0.6008], ["O", "1a", 0.4061, 0.7523, 0.3017], ["O", "1a", 0.4411, 0.5034, 0.9166], ["O", "1a", 0.4959, 0.1885, 0.2109], ["O", "1a", 0.503, 0.6473, 0.5904], ["O", "1a", 0.5291, 0.1318, 0.9249], ["O", "1a", 0.5459, 0.3825, 0.3168], ["O", "1a", 0.5923, 0.7521, 0.746], ["O", "1a", 0.6746, 0.2658, 0.6038], ["O", "1a", 0.6764, 0.0242, 0.4254], ["O", "1a", 0.7825, 0.9133, 0.7492], ["O", "1a", 0.7846, 0.5211, 0.3135], ["O", "1a", 0.8249, 0.2073, 0.1171], ["O", "1a", 0.8743, 0.123, 0.805], ["O", "1a", 0.8893, 0.7946, 0.1067], ["O", "1a", 0.9119, 0.6533, 0.4176], ["O", "1a", 0.9432, 0.5621, 0.7406]], "relaxed_in": "r²SCAN+U (U = 1.4 eV on Ti)", "starting_structure": "a calculated one from the Materials Project"}, "ground_state": {"method": "r²SCAN+U", "program": "dft", "energy_above_hull_meV_per_atom": 42, "magnetic_order": "ferromagnetic", "kind_of_order_is_decided_in_this_method": false}, "notes_on_the_results": {"notes": ["Electrons, whose edge lies at Γ: 7.46 mₑ at 5° from [1−11], 30.2 at 11° from [11−1] and 64 at 11° from [1−1−1], with a harmonic mean of 16.4. Their density-of-states mass, that of one band with both spins which would hold as many carriers as all their valleys do, is 6.58 mₑ. At the edge's own wavevector, the next band of its spin lies 1.03 eV higher. Among the states within 0.1 eV of the edge, that vertical distance falls to about 0.94 eV. The other spin's edge lies about 1.01 eV higher.", "Holes, whose edge lies at the zone-boundary point k = (0.5, 0.5, 0.5): 22.1 mₑ at 7° from b, 36.2 at 7° from [10−1] and 760 at 8° from [1−11], with a harmonic mean of 40.5. Their density-of-states mass, that of one band with both spins which would hold as many carriers as all their valleys do, is 11.7 mₑ. At the edge's own wavevector, the next band of its spin lies 0.80 eV lower. Among the states within 0.1 eV of the edge, that vertical distance falls to about 0.72 eV. The other spin's edge lies about 0.55 eV lower.", "HSE06 puts the conduction bottom at zone-boundary point k = (0, 0.5, 0.5), so the electrons' masses may differ from these.", "HSE06 puts the valence top at zone-boundary point k = (0, 0.5, 0.5), so the holes' masses may differ from these.", "The gap of these bands, 1.02 eV, is well under HSE06's, 3.64, but HSE06 can overstate the gaps of such compounds, so either may be the nearer.", "The remaining notes are on the crystal's structure and ground state.", "The crystal's relaxation began in space group R3 with 36 atoms in the primitive cell, and didn't keep that symmetry.", "The magnetic order is undecided, since the lowest states are too close to rank with confidence. The spins lie 8.3 Å or more apart and hardly couple, so they would be paramagnetic at all but the lowest temperatures.", "The crystal has moments on Cu, which has no U, and in our tests on such compounds the gap in r²SCAN+U was typically a third of HSE06's."], "on_the_method": {"known_error": "We have no test on magnets or on bands as narrow as its electrons' and holes', whose masses depend strongly on the functional and the U, and whose real carriers often hop as small polarons."}}, "run_times": {"this_property": ["r²SCAN+U single point with band energies, 4 runs (36 atoms, 100 k-points, spin-polarised): from 2.5 min (bands at 63 k-points) to 5.0 min (bands at 320 k-points) on 16 vCPUs (AMD EPYC), summing to 15 min.", "BoltzTraP2, band interpolation and Boltzmann transport (36 atoms, 2 bands, 140 irreducible k-points): 2 s on 4 vCPUs (AMD EPYC).", "Together these used 4.1 vCPU-hours."]}}